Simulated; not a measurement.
{"formula": "TlAgSe2", "space_group": "P6_3/mcm", "property": "relaxed structure and ground state", "method": {"name": "r²SCAN", "program": "dft", "spin_orbit_shift_from": {"band gap": "r²SCAN+SOC", "formation energy": "r²SCAN+SOC"}, "in_general": "The crystal is relaxed with density functional theory in a plane-wave PAW code, using r²SCAN, a meta-GGA functional, with spin. DFT starts from a learned potential's guess (PET-MAD or PET-OMat) where that lies near the starting structure, and from the starting structure too where the guess goes far. A few collinear magnetic orders are tried wherever a moment survives, and the relaxation keeps the starting symmetry unless such an order lowers it. All this is at 0 K, for perfectly ordered crystals, without zero-point energy, spin–orbit coupling, a Hubbard U or long-range dispersion forces."}, "caution": "Some of these results are doubtful; see the notes after them.", "values": {"volume_Å3_per_atom": 28.27, "density_g_per_cm3": 6.9, "formation_energy_eV_per_atom": 0.044, "cohesive_energy_eV_per_atom": 2.46, "band_gap_eV": 0.0, "formation_energy_with_spin_orbit_eV_per_atom": 0.064, "band_gap_with_spin_orbit_eV": 0.0, "magnetic_order": "none"}, "structure": {"cell": {"a": 10.294, "c": 7.394}, "sites": [["Tl", "2a", 0, 0, 0.25], ["Tl", "4c", "1/3", "2/3", 0.25], ["Ag", "6g", 0.2935, 0, 0.25], ["Se", "12i", 0.2032, 0.4064, 0]], "relaxed_in": "r²SCAN", "starting_structure": "a measured one from the Crystallography Open Database", "before_relaxation": {"space_group": "P-31m", "cell": {"a": 9.7, "c": 8.25}, "sites": [["Tl", "2e", 0, 0, 0.242], ["Tl", "4h", "1/3", "2/3", 0.242], ["Ag", "6k", 0.35, 0, 0.242], ["Se", "6i", 0.142, 0.858, 0], ["Se", "6j", 0.142, 0.858, 0.5]]}}, "measured": ["The calculation began from the structure of COD 1509541 (Kristallografiya 10 199 1965)."], "notes_on_the_results": {"notes": ["Relaxed TlAgSe₂: space group P6_3/mcm, 24 atoms in the primitive cell, 28.27 Å³ per atom, 6.90 g/cm³", "The crystal began in space group P-31m with 24 atoms in the primitive cell, and ended within 0.03 Å of this higher symmetry.", "Neighbours: Tl1 has 3 Ag at 3.02 Å and 2 Tl at 3.70 Å. Tl2 has 6 Se at 2.97 Å [TlSe₆ trigonal prism]. Ag has 4 Se at 2.59 Å and 1 Tl at 3.02 Å [AgSe₄ square]. Se has 2 Ag at 2.59 Å (134° apart) and 2 Tl at 2.97 Å.", "DFT ends in this structure both from the starting structure and from a learned potential's guess.", "Formation energy: 0.044 eV per atom, from hcp Tl (space group P6_3/mmc), fcc Ag (space group Fm-3m) and trigonal Se (space group P3_121).", "Magnetism: no moments. No lower state came from starting with parallel or opposed spins. The first, coarse run had moments, which died in the relaxation.", "Band gap (r²SCAN): none, so it is a metal. The density of states at the Fermi level, averaged over about 0.1 eV, is 0.62 per eV per atom.", "In r²SCAN it is a metal with spin–orbit coupling and without it. The coupling raises the density of states at the Fermi level by 0.01 per eV per atom, to 0.63.", "In r²SCAN the coupling raises the formation energy by 0.020 eV per atom, to 0.064."], "on_the_method": {"caveats": ["This structure dates from 1965 and is probably wrong: it has flat rings of six Se, and most of its Tl has no bond to Se."]}}, "run_times": {"this_calculation": ["The learned potential PET-MAD, first guess at the structure, which DFT may not use (24 atoms): 13 s on 4 vCPUs (AMD EPYC).", "r²SCAN single point, 3 runs (24 atoms): from 34 s (48 k-points, light settings) to 2.4 min (24 k-points, spin-polarised) on 4 vCPUs (Intel Xeon), summing to 4.2 min.", "r²SCAN single point, 10 runs (light settings): from 9 s (24 atoms, 80 k-points) to 94 s (24 atoms, 80 k-points, spin-polarised) on 16 vCPUs, summing to 4.9 min.", "r²SCAN relaxation, 5 runs (24 atoms): from 14 s (36 k-points, 2 steps) to 73 s (80 k-points, spin-polarised, 7 steps) on 16 vCPUs, summing to 4.6 min.", "r²SCAN single point with band energies (24 atoms, 81 k-points, bands at 55 k-points): 26 s on 16 vCPUs (AMD EPYC).", "r²SCAN single point with density of states (24 atoms, 36 k-points, 288-point k-mesh for the density of states): 13 s on 16 vCPUs (AMD EPYC).", "r²SCAN+SOC single point with density of states (24 atoms, 36 k-points, 288-point k-mesh for the density of states): 58 s on 16 vCPUs (AMD EPYC).", "Together these used 3.3 vCPU-hours."]}}